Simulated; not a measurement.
{"formula": "V6CN2", "space_group": "P4_2/mnm", "property": "electric field gradients and quadrupole couplings", "method": {"name": "r²SCAN", "program": "dft", "known_error": "In our tests on 74 crystals, none a known magnet or with a U, 83 quadrupole couplings lay typically 10% from the measured ones, but small ones can be far off, and in four salts with nearly degenerate d orbitals Fe's Mössbauer splittings were mostly 1.6 to 3 times too large."}, "notes": ["The gradients are for atoms at rest. Vzz is the tensor's principal value of largest size. A coupling is the size of eQVzz/h, for the isotope's tabulated quadrupole moment Q (Stone, IAEA, INDC(NDS)-0833, 2021). A site's number counts its element's sites in the structure's order.", "The gradients are those of the magnetic state, whose order, uneven filling of the orbitals or slight distortion can give a site a gradient or an asymmetry that the structure's symmetry forbids. Where it makes a site's atoms differ, the largest is given. An NQR line leaves out the hyperfine field of that order, which would split it."], "caution": "Some of these results are doubtful; see the notes after them.", "values": {"sites": {"V1": {"Vzz_1e21_V_per_m2": -6.32, "asymmetry": 0.8, "Vzz_axis": "at right angles to c (towards a neighbouring C)", "isotope": "51V", "quadrupole_coupling_size_MHz": 7.94, "highest_NQR_line_MHz": 1.59}, "V2": {"Vzz_1e21_V_per_m2": 5.31, "asymmetry": 0.9, "Vzz_axis": "at right angles to c", "isotope": "51V", "quadrupole_coupling_size_MHz": 6.67, "highest_NQR_line_MHz": 1.31}, "C": {"Vzz_1e21_V_per_m2": 0.44, "asymmetry": 0.43}, "N": {"Vzz_1e21_V_per_m2": 0.46, "asymmetry": 0.02, "isotope": "14N", "quadrupole_coupling_size_MHz": 0.225, "highest_NQR_line_MHz": 0.17}}}, "structure": {"cell": {"a": 4.703, "c": 8.714}, "sites": [["V", "4f", 0.2967, 0.2967, 0], ["V", "8j", 0.2946, 0.2946, 0.3314], ["C", "2a", 0, 0, 0], ["N", "4e", 0, 0, 0.3333]], "relaxed_in": "r²SCAN", "starting_structure": "a calculated one from the Alexandria database"}, "ground_state": {"method": "r²SCAN", "program": "dft", "energy_above_hull_meV_per_atom": 86, "magnetic_order": "ferromagnetic", "kind_of_order_is_decided_in_this_method": false}, "notes_on_the_results": {"notes": ["By Löwdin's projections, V1's d orbitals hold 3.91 electrons, and dxy + dx²−y² − (dxz + dyz)/2 − dz² is −0.02, with z along the axis of Vzz; V2's d orbitals hold 3.91 electrons, and dxy + dx²−y² − (dxz + dyz)/2 − dz² is −0.06, with z along the axis of Vzz. These counts move charge from anions to cations, so they compare only between sites with like neighbours, and to about 0.03 electron. A positive imbalance makes Vzz more positive, but uneven p orbitals, which aren't counted, often outweigh it.", "At C and N, a coarser mesh of k-points may change the gradient by up to a quarter, or by 0.04 × 10²¹ V/m² where it is small.", "Where the asymmetry is near 1, Vzz's sign and axis say little.", "The remaining notes are on the crystal's structure and ground state.", "The magnetic order is undecided, since the lowest states are too close to rank with confidence. DFT often gives a metal weak moments that the real one lacks, so this one's may not be real."]}, "run_times": {"this_property": ["r²SCAN single point with electric field gradients, 2 runs (18 atoms, spin-polarised): 64 s (486 k-points) and 1.8 min (968 k-points) on 16 vCPUs (Intel Xeon).", "r²SCAN single point (18 atoms, 486 k-points, spin-polarised): 2.3 min on 16 vCPUs (Intel Xeon).", "Together these used 82 vCPU-minutes."]}}